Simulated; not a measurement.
{"material": "amorphous Ta₀.₉Si₀.₁O₂.₄₅ on Ge", "family": "amorphous insulators on silicon, germanium and other cubic channels", "design": {"channel": "Ge", "host": "Ta", "guest": "Si", "share": 0.1, "nitrogen": 0}, "what": "one periodic stack of amorphous Ta₀.₉Si₀.₁O₂.₄₅ and Ge(001), with two interfaces", "formula": "Ta32Ge88O104Si4", "method": "A stack is periodic, with two abrupt interfaces on Ge(001), and has no native oxide, interlayer, hydrogen or fixed charge. The insulator has just enough extra anions to take the electrons of the faces' cut bonds. The insulator was melted and quenched between the faces by the learned potential PET-MAD, with every mass set to 25 u, under restraints that keep the channel whole, its back bonds free of anions, the anions apart and the film unpolarised. Then r²SCAN relaxed it for up to about eight steps at one k-point, with the channel's inner planes held, and lined up the two sides by the potentials at their atoms. The insulator's edges are medians over 6 cells of the glass alone, which PET-MAD quenched and r²SCAN relaxed. They are from PBE0 with 1/ε∞ of exact exchange, in one snapshot of PET-MAD's zero-point and 300 K vibrations. The channel's edges are HSE06's at r²SCAN's lattice, with the valence edge raised as spin–orbit coupling raises r²SCAN's. The code is our DFT code, but for the channel's lattice and spin–orbit shift and the glass's ε∞, which are VASP's.", "check_against_measurements": {"summary": "This method failed its check, against internal photoemission from one group on 12 channels and photoemission from seven groups on silicon. Between channels, a change in the insulator's conduction edge over the channel's valence edge was 0.68 eV off (root mean square), where 0.5 was allowed and predicting no change gives 0.70. A change of insulator was 0.69 eV off for electrons, against 0.64, and 0.87 for holes, against 0.92. Without silica, both were about twice as far off as predicting no change. Against internal photoemission, the conduction edges of insulators other than silica lay 0.5 eV too low on silicon, on average, and 0.5 eV too high on germanium. Barriers for holes were 0.7 eV too high on average, and Al₂O₃'s and HfO₂'s on silicon 0.9 to 2.3 eV too high. Nine of the alloy channels weren't compared, SiGe among them. The channel's gap, which the barrier for electrons subtracts, is unchecked, as are the density, the permittivity and the bonds.", "properties": {}}, "caveats": ["The potential feels no long-range field, and it sets where the ions near the interface end up, and so the interface's dipole. Melting eight pairs again in r²SCAN moved their mean barriers by up to 0.7 eV, and the standard errors leave that out.", "A stack has a gap if r²SCAN gives it over 0.3 eV at its one k-point. The others are averaged in, and the mean is unsound if they are the majority.", "By our own rule, a cell is partly crystallised if its cations' strongest Bragg peak is over half a perfect crystal's. Glassy ones have 0.15 to 0.4 of it, and some lie between.", "The hybrid's gaps of these glasses can miss those of real films by about 2 eV either way. Silica's is 9.9 eV against a measured 8.9 (Afanas'ev and Stesmans, 2000)."], "this_stack": {"electron_barrier_ev": 2.149, "hole_barrier_ev": 3.021, "r2scan_gap_at_one_k_point_ev": 0.525}, "mean_of_all_stacks": {"electron_barrier_ev": 1.651, "hole_barrier_ev": 3.52, "percent_with_a_gap": 100.0}, "partly_crystallised": false, "strongest_bragg_peak_of_the_cations": 0.295, "mean_atom_of_the_channel_faces": {"bonds_to_insulator_anions": 2.0, "bonds_to_insulator_cations": 0.0, "bonds_along_the_face": 0.0, "share_with_under_four_bonds": 0.062}, "largest_force_left_ev_angstrom": 0.181, "quench_ps": 13.8, "structure_from_learned_potential": {"lattice_angstrom": [[11.361, 0.0, 0.0], [0.0, 11.361, 0.0], [0.0, 0.0, 33.205]], "sites_fractional": [["Ge", 0.9852, 0.9597, 0.4218], ["Ge", 0.2722, 0.2751, 0.4278], ["Ge", 0.9683, 0.5025, 0.4293], ["Ge", 0.2564, 0.7625, 0.4432], ["Ge", 0.4733, 0.9842, 0.4353], ["Ge", 0.7648, 0.2768, 0.4294], ["Ge", 0.474, 0.4884, 0.4304], ["Ge", 0.7662, 0.7713, 0.4167], ["Ge", 0.1237, 0.3866, 0.3891], ["Ge", 0.3753, 0.125, 0.3872], ["Ge", 0.1397, 0.8594, 0.3839], ["Ge", 0.3655, 0.6362, 0.3887], ["Ge", 0.6168, 0.3786, 0.3871], ["Ge", 0.8743, 0.1237, 0.389], ["Ge", 0.6148, 0.8884, 0.3854], ["Ge", 0.8772, 0.6314, 0.3784], ["Ge", 0.001, 0.2518, 0.3457], ["Ge", 0.2504, 0.0015, 0.3433], ["Ge", 0.0072, 0.7527, 0.3398], ["Ge", 0.251, 0.5049, 0.3442], ["Ge", 0.5007, 0.2484, 0.3437], ["Ge", 0.749, 0.0059, 0.3434], ["Ge", 0.4987, 0.7499, 0.344], ["Ge", 0.7461, 0.4974, 0.3425], ["Ge", 0.125, 0.125, 0.2994], ["Ge", 0.375, 0.375, 0.2994], ["Ge", 0.125, 0.625, 0.2994], ["Ge", 0.375, 0.875, 0.2994], ["Ge", 0.625, 0.125, 0.2994], ["Ge", 0.875, 0.375, 0.2994], ["Ge", 0.625, 0.625, 0.2994], ["Ge", 0.875, 0.875, 0.2994], ["Ge", 0.0, 0.0, 0.2566], ["Ge", 0.25, 0.25, 0.2566], ["Ge", 0.0, 0.5, 0.2566], ["Ge", 0.25, 0.75, 0.2566], ["Ge", 0.5, 0.0, 0.2566], ["Ge", 0.75, 0.25, 0.2566], ["Ge", 0.5, 0.5, 0.2566], ["Ge", 0.75, 0.75, 0.2566], ["Ge", 0.125, 0.375, 0.2138], ["Ge", 0.375, 0.125, 0.2138], ["Ge", 0.125, 0.875, 0.2138], ["Ge", 0.375, 0.625, 0.2138], ["Ge", 0.625, 0.375, 0.2138], ["Ge", 0.875, 0.125, 0.2138], ["Ge", 0.625, 0.875, 0.2138], ["Ge", 0.875, 0.625, 0.2138], ["Ge", 0.0, 0.25, 0.1711], ["Ge", 0.25, 0.0, 0.1711], ["Ge", 0.0, 0.75, 0.1711], ["Ge", 0.25, 0.5, 0.1711], ["Ge", 0.5, 0.25, 0.1711], ["Ge", 0.75, 0.0, 0.1711], ["Ge", 0.5, 0.75, 0.1711], ["Ge", 0.75, 0.5, 0.1711], ["Ge", 0.125, 0.125, 0.1283], ["Ge", 0.375, 0.375, 0.1283], ["Ge", 0.125, 0.625, 0.1283], ["Ge", 0.375, 0.875, 0.1283], ["Ge", 0.625, 0.125, 0.1283], ["Ge", 0.875, 0.375, 0.1283], ["Ge", 0.625, 0.625, 0.1283], ["Ge", 0.875, 0.875, 0.1283], ["Ge", 0.9946, 0.0046, 0.0849], ["Ge", 0.2513, 0.2459, 0.085], ["Ge", 0.0054, 0.4971, 0.0821], ["Ge", 0.2475, 0.7528, 0.084], ["Ge", 0.5018, 0.9961, 0.0863], ["Ge", 0.7555, 0.2452, 0.0875], ["Ge", 0.4991, 0.5026, 0.0882], ["Ge", 0.7557, 0.7496, 0.082], ["Ge", 0.1423, 0.3745, 0.0391], ["Ge", 0.379, 0.1184, 0.0446], ["Ge", 0.1293, 0.8951, 0.043], ["Ge", 0.3926, 0.6374, 0.0447], ["Ge", 0.631, 0.3742, 0.0512], ["Ge", 0.8711, 0.1288, 0.0403], ["Ge", 0.626, 0.8835, 0.0406], ["Ge", 0.8859, 0.6252, 0.0368], ["Ge", 0.999, 0.2557, 0.9988], ["Ge", 0.2741, 0.9949, 0.9956], ["Ge", 0.0092, 0.7748, 0.9987], ["Ge", 0.3135, 0.4739, 0.0037], ["Ge", 0.5059, 0.254, 0.0097], ["Ge", 0.712, 0.0421, 0.9959], ["Ge", 0.5407, 0.7359, 0.9941], ["Ge", 0.7262, 0.5055, 0.0045], ["O", 0.6938, 0.8234, 0.8831], ["O", 0.9338, 0.0732, 0.7084], ["Si", 0.4195, 0.6515, 0.5801], ["Ta", 0.3489, 0.8028, 0.8223], ["O", 0.0646, 0.9242, 0.5831], ["Ta", 0.0146, 0.5244, 0.7808], ["Ta", 0.4557, 0.9257, 0.6164], ["O", 0.488, 0.6756, 0.5389], ["O", 0.708, 0.437, 0.9563], ["O", 0.6187, 0.8329, 0.5009], ["O", 0.2138, 0.201, 0.4699], ["Ta", 0.382, 0.1797, 0.7988], ["O", 0.1685, 0.4968, 0.7654], ["Si", 0.168, 0.5449, 0.578], ["O", 0.6017, 0.8234, 0.6315], ["O", 0.1755, 0.1069, 0.5476], ["Ta", 0.8124, 0.8407, 0.9258], ["Ta", 0.0921, 0.1238, 0.4989], ["O", 0.912, 0.3641, 0.9737], ["O", 0.0106, 0.7007, 0.7907], ["O", 0.6759, 0.0723, 0.8572], ["O", 0.6999, 0.6733, 0.45], ["O", 0.2784, 0.8774, 0.9084], ["O", 0.4547, 0.711, 0.9476], ["O", 0.5207, 0.0414, 0.4816], ["O", 0.0693, 0.9911, 0.4662], ["O", 0.7323, 0.0013, 0.9431], ["O", 0.9176, 0.7311, 0.5844], ["O", 0.485, 0.9951, 0.6687], ["O", 0.8967, 0.8637, 0.9764], ["Ta", 0.0942, 0.2042, 0.9043], ["Ta", 0.5462, 0.6935, 0.7486], ["Ta", 0.62, 0.6666, 0.5017], ["O", 0.3863, 0.7752, 0.6031], ["O", 0.7449, 0.2818, 0.4816], ["O", 0.9882, 0.7524, 0.6655], ["O", 0.0844, 0.5042, 0.9157], ["O", 0.0107, 0.9747, 0.8049], ["Ta", 0.9541, 0.6202, 0.6299], ["Ta", 0.2631, 0.478, 0.9001], ["O", 0.531, 0.5408, 0.4759], ["O", 0.441, 0.094, 0.7494], ["O", 0.1184, 0.6193, 0.6163], ["O", 0.7916, 0.204, 0.8114], ["O", 0.8588, 0.4248, 0.8971], ["O", 0.4088, 0.3565, 0.9857], ["O", 0.0378, 0.7026, 0.8691], ["Ta", 0.5592, 0.0153, 0.7218], ["O", 0.9447, 0.541, 0.4803], ["O", 0.7803, 0.2252, 0.9246], ["O", 0.4913, 0.0526, 0.9136], ["O", 0.1701, 0.851, 0.8275], ["O", 0.8611, 0.8409, 0.7252], ["Ta", 0.5758, 0.7228, 0.9022], ["O", 0.5503, 0.2028, 0.8093], ["O", 0.9224, 0.8982, 0.887], ["O", 0.1106, 0.9852, 0.6559], ["O", 0.7519, 0.619, 0.53], ["Ta", 0.9892, 0.8384, 0.8372], ["O", 0.6055, 0.1588, 0.9786], ["O", 0.3755, 0.3759, 0.448], ["O", 0.2081, 0.3134, 0.915], ["O", 0.0323, 0.167, 0.9555], ["O", 0.3106, 0.8732, 0.7708], ["O", 0.3114, 0.0138, 0.6111], ["O", 0.6995, 0.6565, 0.7643], ["O", 0.8727, 0.3845, 0.4186], ["Ta", 0.982, 0.3404, 0.606], ["O", 0.079, 0.1995, 0.6155], ["O", 0.5212, 0.5862, 0.6083], ["O", 0.3256, 0.8489, 0.9874], ["O", 0.8371, 0.8076, 0.8137], ["O", 0.92, 0.5133, 0.5785], ["Ta", 0.822, 0.183, 0.5209], ["Ta", 0.1646, 0.9557, 0.7789], ["O", 0.7623, 0.0457, 0.4882], ["O", 0.8686, 0.9701, 0.6436], ["O", 0.3774, 0.9614, 0.8441], ["Ta", 0.6387, 0.1305, 0.9082], ["O", 0.2741, 0.5502, 0.96], ["O", 0.8902, 0.2856, 0.5623], ["O", 0.1604, 0.0746, 0.8813], ["O", 0.8652, 0.6779, 0.9243], ["O", 0.6604, 0.7701, 0.9546], ["O", 0.4547, 0.7589, 0.8692], ["Ta", 0.1515, 0.0523, 0.603], ["O", 0.2909, 0.6486, 0.8139], ["O", 0.1286, 0.4081, 0.5847], ["O", 0.527, 0.9794, 0.571], ["O", 0.9845, 0.2571, 0.8661], ["O", 0.3528, 0.1788, 0.8559], ["O", 0.9745, 0.2294, 0.4879], ["O", 0.9125, 0.5754, 0.7408], ["Ta", 0.2721, 0.7454, 0.9405], ["O", 0.4943, 0.7648, 0.7958], ["O", 0.6893, 0.1406, 0.5515], ["Ta", 0.3331, 0.0412, 0.892], ["O", 0.4277, 0.5721, 0.7542], ["O", 0.5999, 0.5959, 0.0055], ["Ta", 0.8283, 0.1104, 0.6692], ["O", 0.7803, 0.6249, 0.6441], ["Ta", 0.9616, 0.5754, 0.8921], ["O", 0.8772, 0.8596, 0.4391], ["O", 0.278, 0.0739, 0.9502], ["Ta", 0.6237, 0.6682, 0.6425], ["O", 0.2441, 0.4494, 0.8451], ["Si", 0.6706, 0.1245, 0.8097], ["Ta", 0.8649, 0.3388, 0.8338], ["O", 0.7609, 0.9119, 0.5581], ["Ta", 0.5641, 0.4287, 0.8668], ["O", 0.5764, 0.2752, 0.8923], ["Ta", 0.325, 0.4973, 0.7929], ["O", 0.3087, 0.565, 0.5749], ["O", 0.2644, 0.6461, 0.8943], ["O", 0.6615, 0.0363, 0.7719], ["O", 0.4259, 0.4516, 0.9015], ["O", 0.9684, 0.4598, 0.6482], ["Ta", 0.6385, 0.993, 0.5218], ["O", 0.1014, 0.5993, 0.5385], ["O", 0.6273, 0.5735, 0.8876], ["O", 0.9458, 0.7817, 0.5122], ["O", 0.9469, 0.3681, 0.7847], ["O", 0.9436, 0.515, 0.8362], ["O", 0.2305, 0.1041, 0.7854], ["O", 0.475, 0.4653, 0.8231], ["Si", 0.8134, 0.3573, 0.9376], ["Ta", 0.8527, 0.7289, 0.7632], ["O", 0.3689, 0.8752, 0.4481], ["O", 0.561, 0.6381, 0.6923], ["O", 0.1127, 0.7427, 0.9595], ["Ta", 0.9198, 0.8859, 0.5546], ["O", 0.3412, 0.3248, 0.7802], ["O", 0.9447, 0.0526, 0.5341], ["O", 0.6774, 0.1064, 0.6932], ["O", 0.562, 0.8499, 0.7268], ["O", 0.7127, 0.4056, 0.8377], ["Ta", 0.9328, 0.6165, 0.5317], ["O", 0.0971, 0.9052, 0.7306], ["O", 0.8666, 0.2474, 0.6425], ["Ta", 0.9927, 0.9102, 0.6848]]}, "structure_after_r2scan": {"lattice_angstrom": [[11.361, 0.0, 0.0], [0.0, 11.361, 0.0], [0.0, 0.0, 33.205]], "sites_fractional": [["Ge", 0.9882, 0.9561, 0.4211], ["Ge", 0.2728, 0.2745, 0.427], ["Ge", 0.9676, 0.4967, 0.4283], ["Ge", 0.2606, 0.7653, 0.445], ["Ge", 0.4781, 0.9866, 0.4341], ["Ge", 0.7662, 0.2742, 0.429], ["Ge", 0.4726, 0.4887, 0.4296], ["Ge", 0.7681, 0.7696, 0.4169], ["Ge", 0.1249, 0.3854, 0.3888], ["Ge", 0.3758, 0.1249, 0.3869], ["Ge", 0.1437, 0.8543, 0.3829], ["Ge", 0.3633, 0.6368, 0.3872], ["Ge", 0.6174, 0.3779, 0.3861], ["Ge", 0.8766, 0.1216, 0.3877], ["Ge", 0.6171, 0.8865, 0.3857], ["Ge", 0.8792, 0.6304, 0.3785], ["Ge", 0.0017, 0.2521, 0.3453], ["Ge", 0.2507, 0.0, 0.3431], ["Ge", 0.0071, 0.7526, 0.3396], ["Ge", 0.2509, 0.5042, 0.3437], ["Ge", 0.4999, 0.2483, 0.3432], ["Ge", 0.749, 0.0039, 0.3432], ["Ge", 0.4983, 0.7505, 0.344], ["Ge", 0.7469, 0.4982, 0.3425], ["Ge", 0.125, 0.125, 0.2994], ["Ge", 0.375, 0.375, 0.2994], ["Ge", 0.125, 0.625, 0.2994], ["Ge", 0.375, 0.875, 0.2994], ["Ge", 0.625, 0.125, 0.2994], ["Ge", 0.875, 0.375, 0.2994], ["Ge", 0.625, 0.625, 0.2994], ["Ge", 0.875, 0.875, 0.2994], ["Ge", 0.0, 0.0, 0.2566], ["Ge", 0.25, 0.25, 0.2566], ["Ge", 0.0, 0.5, 0.2566], ["Ge", 0.25, 0.75, 0.2566], ["Ge", 0.5, 0.0, 0.2566], ["Ge", 0.75, 0.25, 0.2566], ["Ge", 0.5, 0.5, 0.2566], ["Ge", 0.75, 0.75, 0.2566], ["Ge", 0.125, 0.375, 0.2138], ["Ge", 0.375, 0.125, 0.2138], ["Ge", 0.125, 0.875, 0.2138], ["Ge", 0.375, 0.625, 0.2138], ["Ge", 0.625, 0.375, 0.2138], ["Ge", 0.875, 0.125, 0.2138], ["Ge", 0.625, 0.875, 0.2138], ["Ge", 0.875, 0.625, 0.2138], ["Ge", 0.0, 0.25, 0.1711], ["Ge", 0.25, 0.0, 0.1711], ["Ge", 0.0, 0.75, 0.1711], ["Ge", 0.25, 0.5, 0.1711], ["Ge", 0.5, 0.25, 0.1711], ["Ge", 0.75, 0.0, 0.1711], ["Ge", 0.5, 0.75, 0.1711], ["Ge", 0.75, 0.5, 0.1711], ["Ge", 0.125, 0.125, 0.1283], ["Ge", 0.375, 0.375, 0.1283], ["Ge", 0.125, 0.625, 0.1283], ["Ge", 0.375, 0.875, 0.1283], ["Ge", 0.625, 0.125, 0.1283], ["Ge", 0.875, 0.375, 0.1283], ["Ge", 0.625, 0.625, 0.1283], ["Ge", 0.875, 0.875, 0.1283], ["Ge", 0.9926, 0.0054, 0.0849], ["Ge", 0.2494, 0.2462, 0.0852], ["Ge", 0.0044, 0.4968, 0.0822], ["Ge", 0.2459, 0.7542, 0.0842], ["Ge", 0.501, 0.9966, 0.0865], ["Ge", 0.754, 0.2458, 0.0878], ["Ge", 0.4974, 0.5042, 0.0882], ["Ge", 0.7548, 0.75, 0.0817], ["Ge", 0.1383, 0.372, 0.0385], ["Ge", 0.3751, 0.1166, 0.0445], ["Ge", 0.1249, 0.8934, 0.0427], ["Ge", 0.3852, 0.6345, 0.0441], ["Ge", 0.6272, 0.3731, 0.0514], ["Ge", 0.8659, 0.128, 0.0395], ["Ge", 0.6205, 0.8808, 0.0397], ["Ge", 0.8833, 0.6221, 0.0362], ["Ge", 0.9936, 0.254, 0.999], ["Ge", 0.2688, 0.9924, 0.9958], ["Ge", 0.0051, 0.7722, 0.9993], ["Ge", 0.3072, 0.4711, 0.0035], ["Ge", 0.5007, 0.2541, 0.0101], ["Ge", 0.7041, 0.042, 0.9966], ["Ge", 0.529, 0.7315, 0.9956], ["Ge", 0.7212, 0.5042, 0.0047], ["O", 0.6889, 0.8165, 0.8835], ["O", 0.9334, 0.0712, 0.7095], ["Si", 0.4208, 0.648, 0.5808], ["Ta", 0.3357, 0.7991, 0.8253], ["O", 0.0639, 0.9207, 0.5816], ["Ta", 0.0033, 0.5223, 0.7806], ["Ta", 0.4578, 0.9223, 0.6163], ["O", 0.4962, 0.6701, 0.5408], ["O", 0.7034, 0.4317, 0.9572], ["O", 0.6191, 0.8297, 0.4996], ["O", 0.2184, 0.1993, 0.4694], ["Ta", 0.373, 0.1751, 0.799], ["O", 0.1573, 0.4928, 0.7652], ["Si", 0.1698, 0.5403, 0.5775], ["O", 0.5969, 0.8154, 0.6326], ["O", 0.1733, 0.1029, 0.5473], ["Ta", 0.8035, 0.8374, 0.9276], ["Ta", 0.0961, 0.1197, 0.4975], ["O", 0.9124, 0.3624, 0.9716], ["O", 0.9985, 0.6984, 0.7914], ["O", 0.668, 0.0667, 0.8584], ["O", 0.7052, 0.6687, 0.4499], ["O", 0.2721, 0.8741, 0.9066], ["O", 0.4468, 0.7059, 0.9476], ["O", 0.5221, 0.0388, 0.4816], ["O", 0.0791, 0.9872, 0.4639], ["O", 0.7251, 0.9993, 0.9439], ["O", 0.9216, 0.7236, 0.5816], ["O", 0.4866, 0.9939, 0.6681], ["O", 0.8918, 0.8604, 0.977], ["Ta", 0.0847, 0.2014, 0.9051], ["Ta", 0.5355, 0.6912, 0.75], ["Ta", 0.623, 0.6636, 0.5014], ["O", 0.3847, 0.7738, 0.6019], ["O", 0.7492, 0.2794, 0.4812], ["O", 0.9829, 0.7494, 0.6646], ["O", 0.0757, 0.5023, 0.9147], ["O", 0.003, 0.9744, 0.806], ["Ta", 0.9543, 0.6166, 0.6292], ["Ta", 0.2543, 0.4756, 0.8999], ["O", 0.528, 0.5433, 0.4747], ["O", 0.4346, 0.091, 0.7489], ["O", 0.1181, 0.6181, 0.6145], ["O", 0.782, 0.1996, 0.8126], ["O", 0.848, 0.4225, 0.8965], ["O", 0.4044, 0.3558, 0.9856], ["O", 0.0261, 0.7008, 0.8695], ["Ta", 0.5545, 0.0129, 0.7227], ["O", 0.9449, 0.5299, 0.4795], ["O", 0.7747, 0.2216, 0.9251], ["O", 0.4825, 0.0527, 0.9136], ["O", 0.1592, 0.8478, 0.8286], ["O", 0.8515, 0.8359, 0.7244], ["Ta", 0.569, 0.7188, 0.9029], ["O", 0.5412, 0.1968, 0.8102], ["O", 0.9131, 0.8952, 0.8882], ["O", 0.103, 0.9787, 0.6548], ["O", 0.7554, 0.6131, 0.529], ["Ta", 0.9777, 0.8377, 0.8381], ["O", 0.5988, 0.1583, 0.9782], ["O", 0.375, 0.3771, 0.4466], ["O", 0.1984, 0.3113, 0.9152], ["O", 0.0288, 0.1613, 0.9568], ["O", 0.2994, 0.8699, 0.7731], ["O", 0.3108, 0.0093, 0.611], ["O", 0.6877, 0.6579, 0.7685], ["O", 0.8704, 0.3818, 0.4158], ["Ta", 0.9847, 0.3364, 0.606], ["O", 0.0823, 0.1956, 0.616], ["O", 0.5146, 0.5812, 0.6113], ["O", 0.3229, 0.8481, 0.9857], ["O", 0.8278, 0.8098, 0.8139], ["O", 0.9218, 0.5047, 0.578], ["Ta", 0.8271, 0.1769, 0.5197], ["Ta", 0.1551, 0.953, 0.7792], ["O", 0.7615, 0.0428, 0.4864], ["O", 0.8591, 0.9704, 0.6458], ["O", 0.3698, 0.964, 0.843], ["Ta", 0.6315, 0.1285, 0.9092], ["O", 0.2667, 0.5452, 0.9592], ["O", 0.8991, 0.2757, 0.5615], ["O", 0.1518, 0.073, 0.8816], ["O", 0.8575, 0.6749, 0.9256], ["O", 0.6505, 0.7709, 0.9547], ["O", 0.4484, 0.7593, 0.8699], ["Ta", 0.1518, 0.048, 0.6027], ["O", 0.2811, 0.6456, 0.8128], ["O", 0.1324, 0.4034, 0.5855], ["O", 0.5315, 0.9758, 0.5712], ["O", 0.9753, 0.2552, 0.8666], ["O", 0.3422, 0.1799, 0.856], ["O", 0.9777, 0.2235, 0.4853], ["O", 0.8999, 0.575, 0.7409], ["Ta", 0.2668, 0.7436, 0.94], ["O", 0.4788, 0.7614, 0.7966], ["O", 0.6957, 0.135, 0.5508], ["Ta", 0.325, 0.041, 0.8917], ["O", 0.4151, 0.5709, 0.7534], ["O", 0.5958, 0.5928, 0.0035], ["Ta", 0.8257, 0.1123, 0.6715], ["O", 0.78, 0.6195, 0.6399], ["Ta", 0.9513, 0.5726, 0.8922], ["O", 0.879, 0.8598, 0.4389], ["O", 0.2703, 0.0694, 0.9499], ["Ta", 0.6234, 0.6608, 0.6439], ["O", 0.2358, 0.447, 0.8446], ["Si", 0.6619, 0.1186, 0.8112], ["Ta", 0.8559, 0.3357, 0.8338], ["O", 0.766, 0.905, 0.5553], ["Ta", 0.5557, 0.4261, 0.866], ["O", 0.572, 0.2731, 0.892], ["Ta", 0.3142, 0.4934, 0.7925], ["O", 0.3101, 0.5623, 0.5737], ["O", 0.2583, 0.644, 0.8933], ["O", 0.6536, 0.0295, 0.7736], ["O", 0.4166, 0.4458, 0.9003], ["O", 0.9723, 0.4582, 0.6481], ["Ta", 0.6414, 0.9893, 0.5212], ["O", 0.1033, 0.5885, 0.537], ["O", 0.6183, 0.5688, 0.8878], ["O", 0.9521, 0.7719, 0.5096], ["O", 0.9342, 0.3662, 0.7843], ["O", 0.9358, 0.5117, 0.8362], ["O", 0.2216, 0.1017, 0.7846], ["O", 0.4661, 0.4646, 0.8224], ["Si", 0.8083, 0.3541, 0.9376], ["Ta", 0.8408, 0.7273, 0.7637], ["O", 0.3751, 0.8746, 0.4449], ["O", 0.5712, 0.6314, 0.695], ["O", 0.1089, 0.7409, 0.9597], ["Ta", 0.9249, 0.8773, 0.5516], ["O", 0.335, 0.3203, 0.7797], ["O", 0.947, 0.0445, 0.5303], ["O", 0.6757, 0.1065, 0.6961], ["O", 0.5503, 0.8469, 0.7276], ["O", 0.704, 0.4039, 0.8365], ["Ta", 0.935, 0.6079, 0.5307], ["O", 0.0893, 0.8989, 0.7308], ["O", 0.8692, 0.2461, 0.643], ["Ta", 0.9856, 0.9077, 0.6849]]}, "definitions": "The barrier for holes is the channel's valence edge less the insulator's, and that for electrons is the insulator's conduction edge less the channel's. By our own rule, the glass's valence edge passes over one filled level for every 20 anions, which in oxides usually puts it 0.2 to 0.7 eV under the highest, and with nitrogen can put it further. Its conduction edge passes over up to as many empty levels that are spread over fewer than ten atoms.", "run_times": ["r²SCAN and HSE06 on the channel's crystal in our DFT code (8 atoms): 44 s on 16 vCPUs (Intel Xeon).", "melt, quench and vibrations of the glass with PET-MAD, 6 runs (100 atoms): 1,555 to 1,980 s each on 4 vCPUs (AMD EPYC).", "r²SCAN relaxation of the glass in our DFT code, 6 runs (100 atoms): 198 to 371 s each on 16 vCPUs (AMD EPYC, Intel Xeon).", "levels of the glass in our DFT code, once with HSE06 and twice with dielectric-dependent PBE0, 6 runs (100 atoms): 230 to 503 s each on 16 vCPUs (AMD EPYC, Intel Xeon).", "melt and quench of the insulator on the channel with PET-MAD, 10 runs (228 atoms): 847 to 4,644 s each on 16 vCPUs (AMD EPYC, Intel Xeon).", "r²SCAN relaxation of the stack in our DFT code, 10 runs (228 atoms): 261 to 422 s each on 16 vCPUs (AMD EPYC, Intel Xeon)."]}